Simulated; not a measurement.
{"material": "amorphous Si₃₄Ge₈Se₅₈", "family": "selector and phase-change alloys", "design": {"base": "Se", "second": "Si", "second_percent": 34, "third": "Ge", "third_percent": 8, "fourth": null, "fourth_percent": 0}, "nominal_atomic_percent": {"Ge": 8.0, "Se": 58.0, "Si": 34.0}, "method": "One cell of this glass, which learned potentials quenched from the melt and DFT then relaxed. One cell's values scatter about the glass's. The melts were cooled under a load, which was chosen to bring six trial glasses near their measured densities. So fast a quench leaves more disorder than a real glass has, and the composition may really crystallise or unmix. VASP then calculated the cells in r²SCAN+rVV10 at one k-point, without spin. A cell counts as relaxed if no force is over 0.15 eV/Å. A learned potential proposes how the ions follow a strain or a field, and directions in which it slides are pinned. That can leave one cell's modulus a fifth too high. The moduli are Voigt's averages, an upper bound. Neighbours are counted within 0.4 Å of the sum of their covalent radii but not across four-membered rings, and their means are over the atoms. The mean bond length averages each kind of bond's median. The formation energy is from the elements' crystals and molecules, whose runs had their own cutoff and k-meshes, with no correction. The electrons' responses are plain r²SCAN's. The spectrum is of independent electrons on a finer mesh, with the empty bands raised by HSE06's shift. Tauc's line is fitted where α is 100,000 to 400,000 per cm. The index is at 1550 nm, from that spectrum alone. The index leaves out the defects' absorption, below the Tauc gap or under 0.25 eV in r²SCAN. A nearly gapless cell's index can be a fifth from the others'.", "check_against_measurements": {"summary": "Against measurements on chalcogenide films and glasses, this method's mean error, and its root-mean-square error in a change, were: density 3% low and 4% (32 cases, and 1 with no value); Young's modulus 14% low and 20% (32 cases); index 7% high and 11% (18 cases); dielectric constant κ 4% high and 24% (8 cases, and 2 with no value); Tauc gap 22% low and 29% (27 cases). Over amorphous materials of all sorts, they were 1% high and 2% for 50 bond lengths, and 1% high and 13% for 53 coordination numbers. Between like materials the Tauc gap did no better than predicting no change. There were too few cases to judge dielectric constant κ. No formation energy or thermal conductivity was compared.", "properties": {"density": {"bar": "met", "least_change_taken_as_resolved": "10%"}, "Young's modulus": {"bar": "missed, with an error in a change of 20%, against a bar of 13% and 44% for predicting no change", "least_change_taken_as_resolved": "22%"}, "refractive index": {"bar": "missed, with an error in a change of 11%, against a bar of 3.5% and 22% for predicting no change", "least_change_taken_as_resolved": "13%"}, "mean bond length": {"bar": "missed, with an error in a change of 2.7% among films, against a bar of 2% and 22% for predicting no change", "least_change_taken_as_resolved": "4%"}, "mean coordination number": {"bar": "missed, with an error in a change of 13% (15% among films), against a bar of 10% and 69% for predicting no change", "least_change_taken_as_resolved": "17%"}}, "failed": {"Tauc gap, between like materials": "an error in a change of 29%, against a bar of 9% and 24% for predicting no change"}}, "atoms_in_the_cell": {"Ge": 8, "Se": 58, "Si": 34}, "density_g_per_cm3": 3.452, "youngs_modulus_gpa": 21.056, "mean_coordination": 2.82, "mean_bond_length_angstrom": 2.338, "formation_energy_ev_per_atom": -0.311, "static_dielectric_constant": 7.848, "refractive_index": 2.37, "tauc_gap_ev": 2.094, "bulk_modulus_gpa": 15.784, "shear_modulus_gpa": 8.24, "electronic_dielectric_constant": 5.518, "hse06_gap_between_levels_at_gamma_ev": 1.592, "failures": [], "structure_from_the_learned_potential": {"cubic_cell_side_angstrom": 14.351, "positions_angstrom": {"Ge": [[3.875, 12.519, 14.13], [2.605, 5.063, 9.105], [9.719, 2.225, 8.296], [12.191, 6.893, 14.038], [13.778, 11.06, 13.425], [0.864, 8.269, 6.761], [0.007, 7.495, 10.152], [0.745, 9.809, 0.789]], "Se": [[7.973, 5.964, 9.531], [7.6, 1.907, 0.838], [7.665, 2.938, 11.473], [1.204, 10.972, 11.813], [6.578, 6.415, 5.978], [0.317, 7.362, 0.442], [7.887, 5.076, 2.616], [5.357, 5.127, 13.932], [2.436, 13.731, 9.835], [7.923, 7.629, 0.227], [13.586, 2.049, 0.356], [1.847, 9.679, 8.593], [6.262, 0.256, 9.177], [8.838, 11.629, 3.406], [1.752, 4.159, 13.67], [12.038, 1.573, 7.65], [11.398, 10.514, 9.152], [2.298, 7.217, 11.373], [9.338, 8.472, 11.157], [5.339, 13.369, 1.514], [10.478, 1.304, 12.634], [3.441, 0.819, 6.631], [10.025, 12.939, 6.613], [3.047, 4.549, 6.182], [12.597, 9.157, 12.552], [11.159, 6.989, 2.016], [11.363, 7.065, 8.172], [2.967, 5.896, 2.472], [13.799, 13.809, 5.663], [1.309, 3.037, 9.808], [6.303, 13.509, 5.558], [4.24, 2.0, 12.008], [8.641, 12.809, 11.144], [5.793, 3.117, 4.666], [1.79, 14.292, 2.922], [5.771, 3.667, 8.443], [1.987, 14.014, 13.731], [0.528, 6.102, 8.07], [6.143, 9.927, 4.32], [8.519, 1.096, 4.224], [3.4, 7.861, 6.013], [9.655, 11.017, 0.127], [0.623, 3.551, 3.403], [13.5, 14.019, 11.191], [3.88, 2.385, 1.473], [13.514, 5.544, 11.636], [8.287, 9.165, 7.53], [10.827, 3.847, 9.911], [5.188, 11.082, 7.823], [0.47, 9.898, 3.191], [5.253, 11.979, 12.269], [2.989, 11.911, 5.023], [11.484, 3.163, 3.454], [12.817, 12.644, 2.316], [10.081, 4.527, 13.897], [5.065, 7.78, 9.266], [4.511, 8.843, 0.348], [9.467, 4.127, 6.597]], "Si": [[4.619, 1.664, 8.427], [6.931, 13.543, 12.503], [10.885, 10.112, 11.34], [4.202, 8.803, 4.014], [3.914, 9.202, 7.889], [10.013, 8.686, 8.974], [3.023, 1.606, 10.11], [9.328, 6.044, 1.126], [2.709, 10.428, 3.291], [10.764, 1.047, 3.918], [13.904, 14.31, 3.457], [6.46, 6.245, 1.266], [1.255, 13.244, 11.701], [11.854, 0.611, 14.338], [2.388, 2.129, 3.192], [8.507, 13.289, 4.946], [6.243, 1.123, 11.323], [3.075, 10.507, 0.934], [4.629, 7.412, 2.172], [5.173, 11.534, 5.603], [5.357, 4.533, 6.389], [8.82, 2.658, 13.419], [11.029, 14.08, 1.965], [9.94, 5.252, 8.448], [3.64, 2.544, 5.169], [0.982, 6.125, 12.796], [10.309, 12.019, 12.521], [3.495, 4.512, 0.739], [7.295, 13.98, 0.457], [12.408, 13.098, 12.993], [9.123, 12.812, 1.467], [13.35, 2.142, 2.635], [6.985, 7.352, 8.058], [11.624, 0.183, 5.978]]}}, "structure_relaxed_by_dft": {"cubic_cell_side_angstrom": 14.329, "positions_angstrom": {"Ge": [[3.866, 12.546, 14.133], [2.595, 5.095, 9.138], [9.737, 2.159, 8.244], [12.154, 6.911, 14.024], [13.748, 11.068, 13.416], [0.855, 8.196, 6.711], [14.236, 7.498, 10.068], [0.752, 9.842, 0.789]], "Se": [[8.013, 5.972, 9.489], [7.646, 1.913, 0.869], [7.657, 2.981, 11.478], [1.216, 10.953, 11.792], [6.562, 6.41, 5.96], [0.29, 7.403, 0.442], [7.859, 5.134, 2.663], [5.274, 5.129, 13.981], [2.427, 13.739, 9.8], [7.855, 7.576, 0.153], [13.572, 2.064, 0.395], [1.827, 9.674, 8.515], [6.253, 0.227, 9.228], [8.887, 11.583, 3.412], [1.675, 4.226, 13.655], [12.076, 1.596, 7.537], [11.381, 10.517, 9.13], [2.22, 7.311, 11.303], [9.325, 8.444, 11.114], [5.321, 13.397, 1.551], [10.503, 1.332, 12.59], [3.525, 0.755, 6.636], [10.026, 12.904, 6.64], [3.066, 4.481, 6.184], [12.56, 9.141, 12.546], [11.093, 7.103, 1.975], [11.357, 7.044, 8.115], [2.881, 5.946, 2.517], [13.796, 13.614, 5.628], [1.305, 3.063, 9.823], [6.327, 13.477, 5.593], [4.233, 2.014, 12.004], [8.615, 12.793, 11.149], [5.817, 3.094, 4.621], [1.743, 14.237, 2.828], [5.881, 3.618, 8.398], [1.97, 14.019, 13.704], [0.517, 6.03, 8.013], [6.148, 9.906, 4.291], [8.535, 1.05, 4.217], [3.404, 7.798, 5.985], [9.631, 11.003, 0.124], [0.606, 3.465, 3.554], [13.483, 13.994, 11.184], [3.814, 2.41, 1.484], [13.465, 5.553, 11.581], [8.279, 9.166, 7.505], [10.849, 3.829, 9.846], [5.212, 11.013, 7.801], [0.492, 9.894, 3.204], [5.256, 11.963, 12.301], [3.018, 11.958, 4.987], [11.46, 3.124, 3.462], [12.741, 12.574, 2.275], [10.146, 4.476, 13.98], [5.063, 7.761, 9.252], [4.436, 8.841, 0.302], [9.431, 4.085, 6.539]], "Si": [[4.655, 1.664, 8.434], [6.916, 13.546, 12.523], [10.86, 10.101, 11.311], [4.197, 8.809, 4.018], [3.896, 9.16, 7.862], [10.01, 8.667, 8.928], [3.029, 1.635, 10.088], [9.285, 6.055, 1.122], [2.72, 10.446, 3.299], [10.787, 0.994, 3.903], [13.864, 14.215, 3.454], [6.403, 6.267, 1.307], [1.271, 13.224, 11.672], [11.849, 0.624, 14.312], [2.375, 2.073, 3.232], [8.516, 13.231, 4.965], [6.248, 1.148, 11.351], [3.074, 10.542, 0.948], [4.558, 7.435, 2.165], [5.18, 11.513, 5.596], [5.385, 4.491, 6.366], [8.835, 2.658, 13.4], [10.999, 14.057, 1.931], [9.943, 5.214, 8.373], [3.675, 2.488, 5.171], [0.941, 6.193, 12.744], [10.297, 12.004, 12.501], [3.391, 4.537, 0.784], [7.28, 13.975, 0.488], [12.378, 13.088, 12.981], [9.089, 12.79, 1.479], [13.337, 2.09, 2.679], [6.981, 7.347, 8.028], [11.653, 0.117, 5.945]]}}, "run_times": ["melt and quench on a learned NEP in LAMMPS, and an anneal on PET-MAD-S 1.6, 6 runs (100 atoms): 715 to 956 s each on 4 vCPUs (AMD EPYC, Intel Xeon).", "r²SCAN+rVV10 relaxation in VASP, 6 runs (100 atoms): 262 to 1,156 s each on 16 vCPUs (AMD EPYC, Intel Xeon).", "r²SCAN response to a field in VASP, 4 runs (100 atoms): 815 to 1,867 s each on 16 vCPUs (AMD EPYC, Intel Xeon).", "r²SCAN+rVV10 force constants in VASP, 4 runs (100 atoms): 416 to 834 s each on 16 vCPUs (AMD EPYC, Intel Xeon).", "r²SCAN+rVV10 elastic constants in VASP, 6 runs (100 atoms): 654 to 1,054 s each on 16 vCPUs (AMD EPYC, Intel Xeon).", "HSE06 levels in VASP, 4 runs (100 atoms): 134 to 225 s each on 16 vCPUs (AMD EPYC, Intel Xeon).", "r²SCAN optical spectrum in VASP, 4 runs (100 atoms): 336 to 413 s each on 16 vCPUs (Intel Xeon)."]}